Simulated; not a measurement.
{"material": "P6₃/mmc Ti(0001) on C2/m TaAs₂(10-1)", "family": "joints between two conductors", "design": {"substrate": "TaAs2", "film": "Ti", "fit": 1}, "method": "One abrupt interface between two stoichiometric slabs in vacuum, at 0 K, with the film strained to the substrate. Indices are on the axes of each space group's standard setting. Each crystal was relaxed beforehand in r²SCAN+rVV10 in VASP. The learned potential PET-MAD ranked its faces and endings, and with D3 chose the arrangement, and but for magnetic metals and some other magnets set the film's thinning and inner displacements and each slab's far face, which DFT holds as they are. r²SCAN+rVV10 in our DFT code (PAW, 480 eV, dipole correction) relaxed up to 6 Å on each side of the interface, and the same atoms of each slab alone, for up to three pairs of endings. The values are those of the pair with the highest work of separation less the cost of its two cuts, which is the potential's less what the bare slabs gain in DFT.", "check_against_measurements": {"summary": "The works were compared with published values for 30 pairs. The 6 pairs of solid elements, whose values rest on estimated surface energies, were 0.27 J/m² off (root mean square), but the 24 of a metal on a carbide, nitride or boride, mostly measured as liquid drops and then raised by 28% (the median by which the solid metals' calculated surface energies exceed their liquids' measured surface tensions), were 1.3 J/m² too high on average, and their differences hardly beat predicting none (1.15 against 1.26 J/m²). The work functions of 41 faces, nearly all of elements, were 0.31 eV off, and 0.11 eV too low on average. Works between other compounds, and the distance, are unchecked. About a fifth of the library was added after this comparison: most of its magnets, ordered alloys and semimetals, every crystal of over 24 atoms, and those with Pr, Nd or a noble gas.", "properties": {"work of separation": {"bar": "missed, with an error in a change of 1.18 J/m², against a bar of 0.45 and 1.44 for predicting no change", "least_change_taken_as_resolved": "1.45 J/m²"}, "contact potential": {"bar": "missed, with an error in a change of 0.41 eV, against a bar of 0.30 and 0.82 for predicting no change", "least_change_taken_as_resolved": "0.45 eV"}}}, "warnings": ["Nothing tests how far the two crystals would react in time, or whether this interface could be grown. Other faces, endings or oxygen contents can give very different values."], "caution": "Some of these results are doubtful; see the notes after them.", "substrate": {"formula": "TaAs2", "space_group": "C2/m", "lattice_lengths_A": [9.348, 3.406, 7.78], "face": "(10-1)", "cells_in_the_ending": 1, "outer_planes_before_relaxing": "As, As at 0.6 Å, Ta at 1.2 Å, Ta at 1.7 Å", "on_the_relaxed_bare_face": "each element's outermost atom lies at a depth of 0.0 Å for As and 1.2 Å for Ta", "bare_work_function_eV": 5.05}, "film": {"formula": "Ti", "space_group": "P6_3/mmc", "lattice_lengths_A": [2.93, 2.93, 4.638], "face": "(0001)", "cells_in_the_ending": 1, "outer_planes_before_relaxing": "Ti, Ti at 2.3 Å", "note": "The lattice lengths are the unstrained crystal's, and the bare levels the strained film's.", "bare_work_function_eV": 4.7}, "fit": "12 cells of Ti(0001) on 3 of TaAs₂(10-1), with [1-210] along [101], in 88.9 Å² and 132 atoms; the film is strained by +0.7% and −1.0% in the plane and +0.1% along its normal", "values": {"work_of_separation_J_per_m2": 3.86, "shortest_distance_across_A": 2.46, "contact_potential_eV": -0.35}, "standard_errors": {}, "definitions": {"work_of_separation_J_per_m2": "The energy to part the interface into two relaxed slabs, with the film still strained.", "shortest_distance_across_A": "The shortest distance between an atom of the substrate and one of the film.", "contact_potential_eV": "The film's work function less the substrate's, on the bare faces that join."}, "search": ["the learned potential PET-MAD, with D3's dispersion, relaxed 32 placings, and has a work of separation of 4.38 J/m² for this one", "TaAs₂ ends, before relaxing and in one cell of its face, in As, As at 0.6 Å, Ta at 1.2 Å, Ta at 1.7 Å", "Ti ends, before relaxing and in one cell of its face, in Ti, Ti at 2.3 Å"], "other_endings": [], "bonding": "shortest distance across 2.46 Å (Ti–As, the film's atom first); contacts within 1.17 times their covalent radii and 0.7 Å of both atoms' shortest: Ti–As 30.4 per nm² at 2.46–2.76 Å, Ti–Ta 6.7 per nm² at 3.07–3.26 Å", "structure": {"cell_A": [[0.0, 8.699, 0.0], [-10.218, 0.0, 0.0], [0.0, 0.0, 38.4]], "symbols": "As As Ta Ta As As As As Ta Ta As As As As Ta Ta As As As As Ta Ta As As As As Ta Ta As As As As Ta Ta As As As As Ta Ta As As As As Ta Ta As As As As Ta Ta As As As As Ta Ta As As As As Ta Ta As As As As Ta Ta As As Ti Ti Ti Ti Ti Ti Ti Ti Ti Ti Ti Ti Ti Ti Ti Ti Ti Ti Ti Ti Ti Ti Ti Ti Ti Ti Ti Ti Ti Ti Ti Ti Ti Ti Ti Ti Ti Ti Ti Ti Ti Ti Ti Ti Ti Ti Ti Ti Ti Ti Ti Ti Ti Ti Ti Ti Ti Ti Ti Ti", "substrate_atoms": 72, "positions_from_the_learned_potential_A": [[-3.41, 8.26, 7.08], [-3.41, 3.19, 7.55], [-5.12, 1.33, 8.25], [-5.11, 7.11, 8.8], [-3.4, 5.06, 9.12], [-3.41, 0.09, 9.99], [-5.11, 2.55, 10.61], [-5.11, 6.25, 11.28], [-3.41, 4.28, 11.77], [-6.81, 1.33, 12.36], [-5.11, 8.06, 12.89], [-5.11, 3.06, 13.54], [-3.41, 5.5, 14.25], [-3.41, 0.5, 14.89], [-5.11, 7.23, 15.42], [-5.11, 4.3, 15.99], [-3.4, 2.33, 16.45], [-3.41, 6.03, 17.21], [-5.11, 8.44, 17.81], [-5.11, 3.46, 18.48], [-3.4, 1.5, 18.91], [-6.8, 7.32, 19.64], [-5.12, 5.48, 20.36], [-5.07, 0.47, 20.66], [-0.0, 8.26, 7.08], [-0.0, 3.19, 7.55], [-1.71, 1.33, 8.25], [-1.71, 7.11, 8.8], [-10.22, 5.06, 9.12], [-0.0, 0.09, 9.99], [-1.7, 2.55, 10.61], [-1.71, 6.25, 11.28], [-0.0, 4.28, 11.77], [-3.41, 1.33, 12.36], [-1.7, 8.06, 12.89], [-1.7, 3.06, 13.54], [0.0, 5.5, 14.25], [-0.0, 0.5, 14.89], [-1.7, 7.23, 15.42], [-1.7, 4.31, 16.0], [-10.21, 2.33, 16.45], [-10.21, 6.03, 17.22], [-1.69, 8.42, 17.8], [-1.69, 3.44, 18.51], [-10.21, 1.49, 18.92], [-3.43, 7.31, 19.63], [-1.71, 5.48, 20.31], [-1.72, 0.4, 20.6], [-6.81, 8.26, 7.08], [-6.82, 3.19, 7.55], [-8.52, 1.33, 8.25], [-8.52, 7.11, 8.8], [-6.81, 5.06, 9.12], [-6.82, 0.09, 9.99], [-8.52, 2.55, 10.61], [-8.52, 6.25, 11.28], [-6.81, 4.28, 11.77], [-10.22, 1.33, 12.36], [-8.52, 8.06, 12.89], [-8.52, 3.06, 13.54], [-6.81, 5.5, 14.25], [-6.81, 0.5, 14.89], [-8.52, 7.23, 15.42], [-8.51, 4.31, 16.01], [-6.81, 2.33, 16.45], [-6.81, 6.03, 17.21], [-8.51, 8.42, 17.8], [-8.51, 3.44, 18.55], [-6.81, 1.5, 18.92], [-10.2, 7.29, 19.65], [-8.48, 5.44, 20.3], [-8.51, 0.43, 20.61], [-9.97, 5.37, 31.32], [-1.42, 5.37, 29.14], [-9.98, 5.38, 26.79], [-1.52, 5.32, 24.46], [-10.21, 5.13, 22.17], [-4.86, 5.37, 31.32], [-6.53, 5.37, 29.14], [-4.87, 5.38, 26.79], [-6.4, 5.51, 24.61], [-3.39, 5.03, 22.2], [-7.41, 3.92, 31.32], [-9.08, 3.92, 29.14], [-7.42, 3.93, 26.79], [-8.85, 3.88, 24.18], [-6.81, 4.82, 22.25], [-9.97, 2.47, 31.32], [-1.42, 2.47, 29.14], [-9.98, 2.48, 26.79], [-1.23, 2.68, 24.05], [-8.61, 3.02, 21.18], [-2.3, 3.92, 31.32], [-3.98, 3.92, 29.14], [-2.31, 3.93, 26.79], [-3.87, 3.57, 24.37], [-1.67, 3.04, 21.04], [-4.86, 2.47, 31.32], [-6.53, 2.47, 29.14], [-4.87, 2.48, 26.79], [-6.41, 2.71, 24.43], [-5.09, 3.03, 20.94], [-7.41, 1.02, 31.32], [-9.08, 1.02, 29.14], [-7.42, 1.03, 26.79], [-8.95, 1.03, 24.58], [-6.84, 1.13, 22.35], [-9.97, 8.27, 31.32], [-1.42, 8.27, 29.14], [-9.98, 8.28, 26.79], [-1.38, 8.61, 24.58], [-0.05, 0.93, 22.34], [-2.3, 1.02, 31.32], [-3.98, 1.02, 29.14], [-2.31, 1.03, 26.79], [-4.2, 0.86, 24.66], [-3.3, 1.29, 22.38], [-4.86, 8.27, 31.32], [-6.53, 8.27, 29.14], [-4.87, 8.28, 26.79], [-6.64, 8.21, 24.5], [-5.21, 7.31, 22.34], [-7.41, 6.82, 31.32], [-9.08, 6.82, 29.14], [-7.42, 6.83, 26.79], [-9.36, 6.79, 24.53], [-8.21, 7.27, 22.31], [-2.3, 6.82, 31.32], [-3.98, 6.82, 29.14], [-2.31, 6.83, 26.79], [-3.8, 6.72, 24.46], [-1.86, 7.26, 22.39]], "relaxed_positions_A": [[-3.41, 8.26, 7.08], [-3.41, 3.19, 7.55], [-5.12, 1.33, 8.25], [-5.11, 7.11, 8.8], [-3.4, 5.06, 9.12], [-3.41, 0.09, 9.99], [-5.11, 2.55, 10.61], [-5.11, 6.25, 11.28], [-3.41, 4.28, 11.77], [-6.81, 1.33, 12.36], [-5.11, 8.06, 12.89], [-5.11, 3.06, 13.54], [-3.41, 5.5, 14.25], [-3.41, 0.5, 14.89], [-5.11, 7.23, 15.42], [-5.11, 4.3, 15.98], [-3.4, 2.34, 16.46], [-3.41, 6.03, 17.2], [-5.11, 8.45, 17.82], [-5.11, 3.48, 18.51], [-3.39, 1.5, 18.92], [-6.8, 7.36, 19.65], [-5.14, 5.58, 20.49], [-5.08, 0.49, 20.66], [-0.0, 8.26, 7.08], [-0.0, 3.19, 7.55], [-1.71, 1.33, 8.25], [-1.71, 7.11, 8.8], [-10.22, 5.06, 9.12], [-0.0, 0.09, 9.99], [-1.7, 2.55, 10.61], [-1.71, 6.25, 11.28], [-0.0, 4.28, 11.77], [-3.41, 1.33, 12.36], [-1.7, 8.06, 12.89], [-1.7, 3.06, 13.54], [0.0, 5.5, 14.25], [0.0, 0.5, 14.89], [-1.7, 7.23, 15.42], [-1.7, 4.3, 16.01], [-10.22, 2.33, 16.48], [-10.22, 6.04, 17.21], [-1.7, 8.44, 17.83], [-1.69, 3.46, 18.62], [-10.22, 1.49, 18.93], [-3.42, 7.33, 19.64], [-1.69, 5.51, 20.37], [-1.73, 0.45, 20.65], [-6.81, 8.26, 7.08], [-6.82, 3.19, 7.55], [-8.52, 1.33, 8.25], [-8.52, 7.11, 8.8], [-6.81, 5.06, 9.12], [-6.82, 0.09, 9.99], [-8.52, 2.55, 10.61], [-8.52, 6.25, 11.28], [-6.81, 4.28, 11.77], [-10.22, 1.33, 12.36], [-8.52, 8.06, 12.89], [-8.52, 3.06, 13.54], [-6.81, 5.5, 14.25], [-6.81, 0.5, 14.89], [-8.52, 7.23, 15.42], [-8.52, 4.3, 16.0], [-6.82, 2.33, 16.47], [-6.81, 6.03, 17.2], [-8.52, 8.45, 17.83], [-8.53, 3.46, 18.59], [-6.82, 1.5, 18.93], [-10.21, 7.33, 19.65], [-8.47, 5.55, 20.44], [-8.52, 0.48, 20.67], [-9.99, 5.32, 31.43], [-1.44, 5.32, 29.25], [-10.0, 5.33, 26.9], [-1.56, 5.26, 24.55], [-10.2, 5.23, 22.25], [-4.88, 5.32, 31.43], [-6.55, 5.32, 29.25], [-4.89, 5.33, 26.9], [-6.48, 5.44, 24.76], [-3.36, 5.12, 22.27], [-7.44, 3.87, 31.43], [-9.11, 3.87, 29.25], [-7.45, 3.88, 26.9], [-9.01, 3.78, 24.21], [-6.85, 4.87, 22.36], [-9.99, 2.42, 31.43], [-1.44, 2.42, 29.25], [-10.0, 2.43, 26.9], [-1.42, 2.52, 24.31], [-8.58, 3.08, 21.17], [-2.33, 3.87, 31.43], [-4.0, 3.87, 29.25], [-2.34, 3.88, 26.9], [-4.05, 3.58, 24.31], [-1.62, 3.1, 21.29], [-4.88, 2.42, 31.43], [-6.55, 2.42, 29.25], [-4.89, 2.43, 26.9], [-6.55, 2.62, 24.62], [-5.1, 3.07, 20.93], [-7.44, 0.97, 31.43], [-9.11, 0.97, 29.25], [-7.45, 0.98, 26.9], [-8.96, 0.9, 24.69], [-6.79, 1.17, 22.41], [-9.99, 8.22, 31.43], [-1.44, 8.22, 29.25], [-10.0, 8.23, 26.9], [-1.35, 8.41, 24.73], [-0.06, 0.99, 22.43], [-2.33, 0.97, 31.43], [-4.0, 0.97, 29.25], [-2.34, 0.98, 26.9], [-4.07, 0.85, 24.79], [-3.36, 1.29, 22.43], [-4.88, 8.22, 31.43], [-6.55, 8.22, 29.25], [-4.89, 8.23, 26.9], [-6.59, 8.21, 24.62], [-5.16, 7.4, 22.44], [-7.44, 6.77, 31.43], [-9.11, 6.77, 29.25], [-7.45, 6.78, 26.9], [-9.29, 6.7, 24.69], [-8.27, 7.39, 22.46], [-2.33, 6.77, 31.43], [-4.0, 6.77, 29.25], [-2.34, 6.78, 26.9], [-3.85, 6.66, 24.6], [-1.91, 7.32, 22.45]], "largest_force_eV_per_A": 0.062}, "notes_on_the_results": {"warnings": ["TaAs₂ has few states at its Fermi level, which its faces, strain or doping can therefore move, and it's calculated without spin–orbit coupling.", "The joined cell has rearranged, moving an atom of Ti in Ti by 1.9 Å, and another search could end elsewhere."]}, "run_times": ["structure search with the learned potential PET-MAD and D3 (132 atoms): 224 s on 16 vCPUs (Intel Xeon).", "r²SCAN+rVV10 relaxation of a slab in our DFT code, 3 runs (60 to 132 atoms): 59 to 748 s each on 16 vCPUs (AMD EPYC, Intel Xeon).", "r²SCAN+rVV10 single point of a slab in our DFT code (132 atoms): 414 s on 60 vCPUs (Intel Xeon).", "r²SCAN+rVV10 single point of a slab in our DFT code, 2 runs (60 to 72 atoms): 336 to 359 s each on 16 vCPUs (AMD EPYC, Intel Xeon)."]}